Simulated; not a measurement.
{"formula": "Zr2Au", "space_group": "I4/mmm", "property": "relaxed structure and formation energy", "method": {"name": "r²SCAN", "program": "our DFT code", "known_error": "On alloys and other crystals with few anions or none in our tests, it missed measured formation enthalpies by 0.05 eV per atom and volumes by 1.5% on average."}, "notes": ["The values with spin–orbit coupling rest on a further run, with no atom moved. All the others leave it out. In our tests on six compounds, our DFT code and VASP differed by 0.01 eV per atom on average in the coupling's effect on the formation energy.", "The hull is built from a list of measured and predicted phases of these elements, in the same method. Most of those were relaxed by a learned potential and then loosely by DFT, which in a few left the potential's cell as it was.", "In our tests the cohesive energies of 22 transition metals missed by 0.4 eV per atom on average, and a compound carries its elements' errors in proportion.", "The states at the Fermi level are averaged over about 0.1 eV.", "The formation energy is relative to ω-Zr (lower in r²SCAN than its usual form) and fcc Au."], "caution": "Some of these results are doubtful; see the notes after them.", "structure": {"cell": {"a": 3.297, "c": 11.667}, "sites": [["Zr", "4e", 0, 0, 0.3402], ["Au", "2a", 0, 0, 0]], "relaxed_in": "r²SCAN", "before_relaxation": {"source": "a measured one from the Crystallography Open Database", "space_group": "I4/mmm", "cell": {"a": 3.272, "c": 11.5}, "sites": [["Zr", "4e", 0, 0, 0.34], ["Au", "2a", 0, 0, 0]]}}, "values": {"formation_energy_eV_per_atom": -0.452, "energy_above_hull_meV_per_atom": 0, "cohesive_energy_eV_per_atom": 5.39, "band_gap_eV": 0.0, "states_at_fermi_level_per_eV_per_atom": 0.42, "unenhanced_sommerfeld_coefficient_mJ_per_K2_per_mol_of_atoms": 0.98, "density_g_per_cm3": 9.93, "volume_Å3_per_atom": 21.14, "magnetic_order": "none", "formation_energy_with_spin_orbit_eV_per_atom": -0.471, "band_gap_with_spin_orbit_eV": 0.0, "states_at_fermi_level_with_spin_orbit_per_eV_per_atom": 0.43, "dimensions_of_bonding": 3, "is_polar": false, "nearest_neighbours_Å": {"Zr–Au": 2.99}, "neighbours": {"Zr": "4 Au at 2.99 Å and 9 Zr (4 at 3.14, 4 at 3.30 and 1 at 3.73 Å)", "Au": "8 Zr at 2.99 Å and 4 Au at 3.30 Å [distorted cuboctahedron]"}, "lowest_mixture_of_other_formulas": [{"formula": "Zr3Au", "space_group": "Pm-3n", "share_of_atoms": 0.667, "formation_energy_eV_per_atom": -0.375, "structure_is_from": "the Materials Project"}, {"formula": "ZrAu", "space_group": "P4/nmm", "share_of_atoms": 0.333, "formation_energy_eV_per_atom": -0.599, "structure_is_by_analogy": true}], "energy_above_that_mixture_meV_per_atom": -2}, "measured": ["Measured at an unlisted temperature: a = 3.272 Å and c = 11.500 Å (Transactions of the Metallurgical Society of AIME 224, 195, 1962; COD 1510330). The relaxed volume is 3.0% larger. In the measured cell, the relaxed fractional coordinates put every atom within 0.01 Å of its measured place.", "Measured: volume 20.52 Å³/atom (diffraction)."], "notes_on_the_results": {"notes": ["DFT reaches this structure both by itself and after a learned potential has taken the relaxation's first steps. No distortion of lower symmetry was looked for, except any that an order of spins or orbitals brings, so the crystal may be unstable against one.", "Learned potentials relaxed some other structures of this formula and put them higher, and DFT didn't calculate them, so one may still be lower.", "No lower state came from starting with parallel spins."]}, "run_times": {"relaxation_and_ground_state": ["Our DFT code, r²SCAN single point, 5 runs (3 atoms): from 4 s (512 k-points, light settings) to 16 s (512 k-points, spin-polarised, light settings) on 4 vCPUs (Intel Xeon), summing to 46 s.", "Our DFT code, r²SCAN relaxation, 3 runs (3 atoms): from 7 s (576 k-points, 2 steps) to 30 s (576 k-points, 9 steps) on 4 vCPUs (Intel Xeon), summing to 48 s.", "Our DFT code, r²SCAN relaxation (3 atoms, 3,200 k-points, 6 steps): 53 s on 16 vCPUs (Intel Xeon).", "Our DFT code, r²SCAN single point with band energies (3 atoms, 800 k-points, bands at 278 k-points): 12 s on 4 vCPUs (Intel Xeon).", "Our DFT code, r²SCAN single point with density of states (3 atoms, 3,087 k-points): 17 s on 4 vCPUs (Intel Xeon).", "Our DFT code, r²SCAN+SOC single point with density of states (3 atoms, 3,087 k-points): 33 s on 16 vCPUs (Intel Xeon).", "Together these used 31 vCPU-minutes."]}}